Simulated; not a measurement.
{"formula": "La2CuGaSe5", "space_group": "Cmc2_1", "property": "orbital make-up of the electronic states", "method": {"name": "r²SCAN+rVV10, with Löwdin's projections of the states", "program": "our DFT code", "known_error": "In our tests on 61 crystals, our DFT code and VASP agreed within 0.05 eV on a centre and 1 point on a share nine times in ten, but another choice of orbitals often changes a share by 10 to 60% of itself, and typically moves a centre by 0.1 eV, or by 0.3 for an early metal's d and 0.7 for a metal's p."}, "notes": ["Our DFT code projects the states on free atoms' orbitals, made orthogonal by Löwdin's method, and our own script averages over energy, so counts and shares are approximate.", "A shell's centre is the mean energy of the middle 80% of its filled states, over all its element's atoms, and its marks are the means around their 10% and 90% points. Its count includes its share of the bonds, so a formally empty shell has one too.", "Energies are from the valence-band top, and states are counted down to −12 eV, or −17 for La 5d, Ga 4s, Ga 4p and Se 4p. A shell may have gaps between its marks, so its centre is a mean and needn't be a level. Weight in a distant band can pull a mark far out, and the centre too.", "The shares of the highest filled and the lowest empty state are means over any states that are degenerate with them. Those within 0.3 eV can differ, since a flatter band nearby can outweigh that state.", "The rest of the states lies in shells that aren't named, such as most elements' outer s, or in no orbital, as between the atoms. Most metals' empty p shells aren't projected on, so their neighbours' counts and shares take in part of that weight.", "The d shell of La is wide enough to take in part of the neighbours' states, so its weight in the filled states can be too high.", "The f shell of La is empty in the free atom, so its count is mixed in from other states, and its weight in the filled states depends much on the projection.", "r²SCAN puts the empty f levels of La too low, so their share of the lowest empty states can be too high.", "These states are calculated without spin–orbit coupling, which would split Se 4p.", "The remaining notes are on the crystal's structure and ground state.", "r²SCAN+rVV10 puts Cu's and Ag's filled d levels too high, so such a compound's gap is typically 0.6 to 1.1 eV too narrow, and can close."], "values": {"filled_shells": {"La 5d": {"electrons_per_atom": 1.8, "centre_eV": null, "lower_mark_eV": null, "upper_mark_eV": -1.0}, "La 4f": {"electrons_per_atom": 0.2, "centre_eV": -1.65, "lower_mark_eV": -3.6, "upper_mark_eV": -0.4}, "Cu 3d": {"electrons_per_atom": 9.7, "centre_eV": -1.85, "lower_mark_eV": -3.4, "upper_mark_eV": -0.7}, "Ga 4s": {"electrons_per_atom": 1.0, "centre_eV": -7.35, "lower_mark_eV": -13.4, "upper_mark_eV": -4.2}, "Ga 4p": {"electrons_per_atom": 1.7, "centre_eV": null, "lower_mark_eV": null, "upper_mark_eV": -1.9}, "Se 4p": {"electrons_per_atom": 4.6, "centre_eV": -2.64, "lower_mark_eV": -4.8, "upper_mark_eV": -0.9}}, "shares_within_0.3_eV_of_the_valence_band_top_percent": {"Se 4p": 54, "Cu 3d": 33, "La 5d": 5, "La 4f": 4, "the rest": 3}, "shares_within_0.3_eV_of_the_conduction_band_bottom_percent": {"Ga 4s": 27, "La 5d": 24, "Se 4p": 21, "Ga 4p": 10, "La 4f": 3, "Cu 3d": 3, "the rest": 12}, "shares_of_the_highest_filled_state_percent": {"Se 4p": 72, "Cu 3d": 19, "La 5d": 3, "La 4f": 2, "the rest": 3}, "shares_of_the_lowest_empty_state_percent": {"Ga 4s": 36, "Se 4p": 21, "La 5d": 13, "Ga 4p": 12, "La 4f": 1, "the rest": 16}}, "structure": {"cell": {"a": 4.085, "b": 17.989, "c": 11.919}, "sites": [["La", "4a", 0, 0.1174, 0], ["La", "4a", 0, 0.1323, 0.3838], ["Cu", "4a", 0, 0.2457, 0.6018], ["Ga", "4a", 0, 0.4259, 0.2312], ["Se", "4a", 0, 0.0434, 0.6251], ["Se", "4a", 0, 0.2933, 0.0264], ["Se", "4a", 0, 0.3136, 0.3373], ["Se", "4a", 0, 0.3614, 0.6894], ["Se", "4a", 0, 0.4992, 0.903]], "relaxed_in": "r²SCAN+rVV10", "starting_structure": "a calculated one from the Alexandria database"}, "ground_state": {"method": "r²SCAN+rVV10", "program": "our DFT code", "energy_above_hull_meV_per_atom": 43, "magnetic_order": "none"}, "notes_on_the_results": {"notes": ["Part of La 5d lies far down, among the s bands, which pull its lower mark down to −11.2 eV, and can pull its centre too, which comes out at −3.41 eV, so neither is given as a value.", "Part of Ga 4p lies far down, among the s bands, which pull its lower mark down to −13.0 eV, and can pull its centre too, which comes out at −5.88 eV, so neither is given as a value."]}, "run_times": {"this_property": ["Our DFT code, r²SCAN+rVV10 single point with density of states (18 atoms, 192 k-points, 980-point k-mesh for the density of states): 6.9 min on 16 vCPUs (Intel Xeon)."]}}